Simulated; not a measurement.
{"formula": "La6FeSn2", "space_group": "P-62m", "property": "plasma frequency and Fermi velocity", "method": {"name": "r²SCAN", "program": "The DFT code and BoltzTraP2 26.3.1", "known_error": "In our tests on 28 metals, its plasma frequencies missed the measured ones by 13% in the median and were mostly too high, most of all in the magnets Fe and FeSn, at 1.7 and 2.6 times the measured."}, "notes": ["BoltzTraP2 interpolated the bands from 1156 irreducible k-points. The sums over the Fermi surface are at 300 K, without spin–orbit coupling. The plasma frequency is Drude's, unscreened. All electrons are taken to have one mean free path λ, which isn't calculated. Correlations that make electrons heavier are left out.", "These are the figures of the magnetic order that is given, and can change much with that order.", "The remaining notes are on the crystal's structure and ground state.", "r²SCAN puts the magnetic metals Cr, Fe and Co too low in energy beside many of their compounds, so one that has been made can seem unstable, most of all where that element is among its competing phases.", "r²SCAN can give a metal moments that are too large, or that the real one lacks, and can choose the wrong order."], "caution": "The crystal's structure or ground state is in some doubt; see the notes after the results.", "structure": {"cell": {"a": 8.332, "c": 4.758}, "sites": [["La", "3f", 0.4219, 0, 0], ["La", "3g", 0.7815, 0, 0.5], ["Fe", "1a", 0, 0, 0], ["Sn", "2d", "1/3", "2/3", 0.5]], "relaxed_in": "r²SCAN", "starting_structure": "a calculated one from the Alexandria database"}, "values": {"plasma_frequency_eV": 1.64, "rms_fermi_velocity_1e5_m_per_s": 2.33, "resistivity_times_mean_free_path_1e-16_ohm_m2": 46.6, "lowest_plasma_frequency_eV": 1.16, "highest_plasma_frequency_eV": 2.32, "resistivity_times_mean_free_path_along_best_axis_1e-16_ohm_m2": 26.0, "resistivity_times_mean_free_path_along_worst_axis_1e-16_ohm_m2": 77.3}, "ground_state": {"method": "r²SCAN", "program": "dft", "energy_above_hull_meV_per_atom": 27, "magnetic_order": "antiferromagnetic"}, "notes_on_the_results": {"notes": ["The plasma frequency is 1.16 eV in the ab plane and 2.32 along c, with a root mean square of 1.64. On their own k-mesh, these sums have 0.61 states per eV and atom at the Fermi level.", "The resistivity times λ is 77.3 × 10⁻¹⁶ Ω m² in the ab plane and 26.0 along c, with a harmonic mean of 46.6.", "The remaining notes are on the crystal's structure and ground state.", "In its magnetic order, a distortion shifts atoms by up to 0.01 Å, which is averaged out in the structure that is given."]}, "run_times": {"this_property": ["r²SCAN single point with band energies, 11 runs (18 atoms, 180 k-points, spin-polarised): from 51 s (bands at 33 k-points) to 13 min (bands at 385 k-points) on 16 vCPUs, summing to 74 min.", "BoltzTraP2, band interpolation and Boltzmann transport, 5 runs (18 atoms, 22 bands): from 4 s (192 irreducible k-points) to 11 s (1,156 irreducible k-points) on 4 vCPUs (Intel Xeon), summing to 32 s.", "Together these used 20 vCPU-hours."]}}